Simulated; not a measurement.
{"formula": "Nb5GaSi2", "space_group": "I4/mcm", "property": "electric field gradients and quadrupole couplings", "method": {"name": "r²SCAN", "program": "dft", "known_error": "In our tests on 74 crystals, 83 quadrupole couplings of various elements lay typically 10% from the measured ones, and within 25% four times in five, though small ones can be far off."}, "notes": ["The gradients are for atoms at rest. Vzz is the tensor's principal value of largest size. A coupling is the size of eQVzz/h, for the isotope's tabulated quadrupole moment Q (Stone, IAEA, INDC(NDS)-0833, 2021). A site's number counts its element's sites in the structure's order."], "caution": "Some of these results are doubtful; see the notes after them.", "structure": {"cell": {"a": 6.638, "c": 11.908}, "sites": [["Nb", "4c", 0, 0, 0], ["Nb", "16l", 0.1657, 0.6657, 0.1478], ["Ga", "4a", 0, 0, 0.25], ["Si", "8h", 0.3712, 0.8712, 0]], "relaxed_in": "r²SCAN", "starting_structure": "a calculated one from the Alexandria database"}, "values": {"sites": {"Nb1": {"Vzz_1e21_V_per_m2": 2.81, "asymmetry": 0.0, "isotope": "93Nb", "quadrupole_coupling_size_MHz": 21.8, "highest_NQR_line_MHz": 3.63}, "Nb2": {"Vzz_1e21_V_per_m2": -3.33, "asymmetry": 0.32, "isotope": "93Nb", "quadrupole_coupling_size_MHz": 25.8, "highest_NQR_line_MHz": 4.26}, "Ga": {"Vzz_1e21_V_per_m2": 1.75, "asymmetry": 0.0, "Vzz_axis": "along c (towards a neighbouring Nb)", "isotope": "69Ga", "quadrupole_coupling_size_MHz": 7.24, "highest_NQR_line_MHz": 3.62}, "Si": {"Vzz_1e21_V_per_m2": 2.26, "asymmetry": 0.36}}}, "ground_state": {"method": "r²SCAN", "program": "dft", "energy_above_hull_meV_per_atom": 0, "magnetic_order": "none"}, "notes_on_the_results": {"notes": ["By Löwdin's projections, Ga's p orbital along the axis of Vzz holds 0.87 electrons, and the two across it 0.86 each on average. These counts move charge from anions to cations, so they compare only between sites with like neighbours, and to about 0.03 electron. In our tests an imbalance of under 0.2 electron followed the gradient poorly.", "At Nb1, Nb2 and Si, a coarser mesh of k-points may change the gradient by up to a quarter, or by 0.04 × 10²¹ V/m² where it is small.", "The remaining notes are on the crystal's structure and ground state.", "Learned potentials relaxed some other structures of this formula and put them higher, and DFT didn't calculate them, so one may still be lower."]}, "run_times": {"this_property": ["r²SCAN single point with electric field gradients, 2 runs (16 atoms): 6 s (432 k-points) and 8 s (800 k-points) on 16 vCPUs (AMD EPYC).", "r²SCAN single point (16 atoms, 432 k-points): 13 s on 16 vCPUs (AMD EPYC).", "Together these used 7.2 vCPU-minutes."]}}